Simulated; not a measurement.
{"formula": "LaMgSi3", "space_group": "Cmcm", "property": "orbital make-up of the electronic states", "method": {"name": "r²SCAN, with Löwdin's projections of the states", "program": "our DFT code", "known_error": "In our tests on 61 crystals, our DFT code and VASP agreed within 0.05 eV on a centre and 1 point on a share nine times in ten, but another choice of orbitals often changes a share by 10 to 60% of itself, and typically moves a centre by 0.1 eV, or by 0.3 for an early metal's d and 0.7 for a metal's p."}, "notes": ["Our DFT code projects the states on free atoms' orbitals, made orthogonal by Löwdin's method, and our own script averages over energy, so counts and shares are approximate.", "A shell's centre is the mean energy of the middle 80% of its filled states, over all its element's atoms, and its marks are the means around their 10% and 90% points. Its count includes its share of the bonds, so a formally empty shell has one too.", "Energies are from the Fermi level, and states are counted down to −12 eV, or −17 for La 5d and Si 3p. A shell may have gaps between its marks, so its centre is a mean and needn't be a level. Weight in a distant band can pull a mark far out, and the centre too.", "Densities of states are of both spins, and are converged to about 5%, except beside narrow peaks and in dips. Those at the Fermi level are averaged over about 0.1 eV, so beside a steep edge they take in its tail.", "The rest of the states lies in shells that aren't named, such as most elements' outer s, or in no orbital, as between the atoms. Most metals' empty p shells aren't projected on, so their neighbours' counts and shares take in part of that weight.", "The d shell of La is wide enough to take in part of the neighbours' states, so its weight in the filled states and at the Fermi level can be too high.", "The f shell of La is empty in the free atom, so its count is mixed in from other states, and its weight in the filled states and at the Fermi level depends much on the projection."], "structure": {"cell": {"a": 4.367, "b": 23.943, "c": 3.94}, "sites": [["La", "4c", 0, 0.0761, 0.25], ["Mg", "4c", 0, 0.7961, 0.25], ["Si", "4c", 0, 0.3728, 0.25], ["Si", "4c", 0, 0.4739, 0.25], ["Si", "4c", 0, 0.6844, 0.25]], "relaxed_in": "r²SCAN", "starting_structure": "a calculated one from the Alexandria database"}, "values": {"filled_shells": {"La 5d": {"electrons_per_atom": 2.4, "centre_eV": -2.82, "lower_mark_eV": -8.7, "upper_mark_eV": -0.5}, "La 4f": {"electrons_per_atom": 0.2, "centre_eV": -1.39, "lower_mark_eV": -5.5, "upper_mark_eV": -0.1}, "Si 3p": {"electrons_per_atom": 3.0, "centre_eV": -3.87, "lower_mark_eV": -8.1, "upper_mark_eV": -1.2}}, "states_at_the_fermi_level_per_eV_per_atom": 0.45, "mean_states_per_eV_per_atom_in_ranges_from_the_fermi_level": {"−1.5 to 0 eV": 0.34, "−0.3 to 0 eV": 0.43, "0 to 0.3 eV": 0.52, "0 to 1.5 eV": 0.5}, "shares_at_the_fermi_level_percent": {"Si 3p": 42, "La 5d": 24, "La 4f": 9, "the rest": 25}, "states_at_the_fermi_level_per_eV_per_atom_of_its_element": {"La 5d": 0.54, "La 4f": 0.2, "Si 3p": 0.32}}, "ground_state": {"method": "r²SCAN", "program": "our DFT code", "energy_above_hull_meV_per_atom": 101, "magnetic_order": "none"}, "notes_on_the_results": {"notes": ["Within 1.5 eV of the Fermi level the density of states, per eV and atom and averaged over about 0.1 eV, is highest (0.73) at the upper end of that range. Within 1.5 eV of the Fermi level it is lowest (0.26) at −0.75 eV."]}, "run_times": {"this_property": ["Our DFT code, r²SCAN single point with density of states (10 atoms, 576 k-points, 3,825-point k-mesh for the density of states): 31 s on 16 vCPUs (AMD EPYC)."]}}